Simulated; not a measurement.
{"formula": "ZnMoN2", "space_group": "P6_3mc", "property": "surface energy and work function", "of": {"face": "(1 0 -1 1)", "terminations": ["N, with N at 0.14 Å and ZnN at 0.55 Å beneath it as cut", "N, with Mo at 0.53 Å beneath it as cut"]}, "method": {"name": "r²SCAN on a slab", "program": "dft", "known_error": "In our r²SCAN tests, work functions were 0.2 eV too low on average and up to 0.7 (37 faces of 16 crystals), and five elements' mean surface energies within 21% of measurement; compounds' are untested."}, "notes": ["The surface stress is rough: in our test on one face of a metal, it went from 0.8 to 1.9 N/m with the mesh and the thickness.", "The cut breaks 14.7 Mo–N (2.07 to 2.15 Å), 11.7 Mo–Mo (2.92 Å) and 5.9 Zn–N (2.12 Å) bonds per nm², for the two new faces together.", "The slab's two sides differ, so its energy and stress are their means, and any pair of numbers is in the order of the terminations.", "The slab is bare and stoichiometric. A learned potential (PET-OMat) chose its cut and starting positions, from which r²SCAN relaxed it, with its middle held. A reconstruction may have been missed, and no other thickness was tried."], "caution": "The crystal's structure or ground state is in some doubt; see the notes after the results.", "values": {"mean_surface_energy_J_per_m2": 2.52, "work_function_eV": [5.14, 4.02], "mean_tensile_surface_stress_averaged_over_directions_N_per_m": 2.0, "outer_atoms_move_out_from_slab_middle_A": [{"N": -0.11}, {"N": -0.09}]}, "structure": {"cell": {"a": 2.915, "c": 11.409}, "sites": [["Zn", "2b", "1/3", "2/3", 0], ["Mo", "2b", "1/3", "2/3", 0.2294], ["N", "2b", "1/3", "2/3", 0.6125], ["N", "2b", "1/3", "2/3", 0.8355]], "relaxed_in": "r²SCAN", "starting_structure": "a calculated one from the Materials Project", "slab": {"atoms": 40, "thickness_A": 12.3, "surface_cell": {"a": 2.92, "b": 11.78, "gamma": 82.9}}}, "ground_state": {"method": "r²SCAN", "program": "dft", "energy_above_hull_meV_per_atom": 8, "magnetic_order": "none"}, "notes_on_the_results": {"notes": ["Another cut of this face gives 2.42 J/m², as the mean of its two sides.", "The remaining notes are on the crystal's structure and ground state.", "In r²SCAN, a gap as narrow as this crystal's is often half the real one, or less."]}, "run_times": {"this_property": ["The learned potential PET-OMat, first guess at the structure, which DFT may not use (8 atoms): 9 s on 4 vCPUs (AMD EPYC).", "The learned potential PET-OMat, screening and relaxations of candidate slabs, 3 runs (at most 128 atoms): from 74 s (1 face) to 9.7 min (14 faces) on 16 vCPUs (AMD EPYC), summing to 13 min.", "r²SCAN relaxation in a fixed cell, 2 runs (8 atoms, 169 k-points, cell with vacuum): 14 s (5 steps) and 14 s (4 steps) on 4 vCPUs (AMD EPYC).", "r²SCAN relaxation in a fixed cell, 3 runs (40 atoms, 52 k-points, cell with vacuum, 6 steps): 58 s to 2.8 min each on 16 vCPUs (AMD EPYC), summing to 5.4 min.", "r²SCAN single point, 5 runs (8 atoms): from 14 s (361 k-points, cell with vacuum) to 89 s (2,565 k-points) on 4 vCPUs (AMD EPYC), summing to 3.1 min.", "r²SCAN single point, 3 runs (40 atoms, 95 k-points, cell with vacuum): 65 to 91 s each on 16 vCPUs (AMD EPYC), summing to 4.0 min.", "Together these used 6.2 vCPU-hours.", "These runs were for 5 cuts of its faces together."]}}